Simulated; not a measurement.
{"formula": "CuAm3GeS7", "space_group": "P6_3", "property": "orbital make-up of the electronic states", "method": {"name": "r²SCAN, with Löwdin's projections of the states", "program": "our DFT code", "known_error": "In our tests on 61 crystals, our DFT code and VASP agreed within 0.05 eV on a centre and 1 point on a share nine times in ten, but another choice of orbitals often changes a share by 10 to 60% of itself, and typically moves a centre by 0.1 eV, or by 0.3 for an early metal's d and 0.7 for a metal's p."}, "notes": ["Our DFT code projects the states on free atoms' orbitals, made orthogonal by Löwdin's method, and our own script averages over energy, so counts and shares are approximate.", "A shell's centre is the mean energy of the middle 80% of its filled states, over all its element's atoms, and its marks are the means around their 10% and 90% points. Its count includes its share of the bonds, so a formally empty shell has one too.", "Energies are from the Fermi level, and states are counted down to −12 eV, or −17 for Am 6d, Ge 4s, Ge 4p and S 3p. A shell may have gaps between its marks, so its centre is a mean and needn't be a level. Weight in a distant band can pull a mark far out, and the centre too.", "In reality the 5f states of Am are much changed by spin–orbit coupling and by correlation, which are left out, so their figures are only a rough guide.", "Densities of states are of both spins, and are converged to about 5%, except beside narrow peaks and in dips. Those at the Fermi level are averaged over about 0.1 eV, so beside a steep edge they take in its tail.", "The rest of the states lies in shells that aren't named, such as most elements' outer s, or in no orbital, as between the atoms. Most metals' empty p shells aren't projected on, so their neighbours' counts and shares take in part of that weight.", "The d shell of Am is wide enough to take in part of the neighbours' states, so its weight in the filled states and at the Fermi level can be too high.", "The remaining notes are on the crystal's structure and ground state.", "Nearly all the compounds of Am from which the hull is built are copies of like elements' compounds, so a missing competing phase is likelier than usual.", "A partly filled 5f shell has several states in r²SCAN, and a calculation can end in one that is up to 0.1 eV per atom above the lowest, with another gap and another ranking of the magnetic orders. In our tests against measurement, r²SCAN bound trivalent americium too weakly, by about 0.8 eV for each Am atom, and tetravalent by 0.4. So it can make americium divalent where it really isn't.", "The ground state's moments on americium are the spins alone, without the orbital moments that spin–orbit coupling brings. In trivalent americium, the usual kind, the orbital moment cancels the spin, so americium may really have no moment.", "r²SCAN puts the filled 5f levels of americium too high and the empty ones too low, which can close a gap, and then makes its magnetic order unreliable.", "r²SCAN can give a metal moments that are too large, or that the real one lacks, and can choose the wrong order."], "caution": "The crystal's structure or ground state is in some doubt; see the notes after the results.", "values": {"filled_shells": {"Cu 3d": {"electrons_per_atom": 9.6, "centre_eV": -2.49, "lower_mark_eV": -4.0, "upper_mark_eV": -1.1}, "Am 6d": {"electrons_per_atom": 1.9, "centre_eV": null, "lower_mark_eV": null, "upper_mark_eV": -1.3}, "Am 5f": {"electrons_per_atom": 6.4, "centre_eV": -0.78, "lower_mark_eV": -1.8, "upper_mark_eV": -0.3}, "Ge 4s": {"electrons_per_atom": 1.2, "centre_eV": -10.3, "lower_mark_eV": -14.5, "upper_mark_eV": -6.3}, "Ge 4p": {"electrons_per_atom": 2.1, "centre_eV": null, "lower_mark_eV": null, "upper_mark_eV": -3.0}, "S 3p": {"electrons_per_atom": 4.5, "centre_eV": -2.87, "lower_mark_eV": -4.9, "upper_mark_eV": -1.1}}, "states_at_the_fermi_level_per_eV_per_atom": 0.42, "mean_states_per_eV_per_atom_in_ranges_from_the_fermi_level": {"−1.5 to 0 eV": 1.39, "−0.3 to 0 eV": 0.68, "0 to 0.3 eV": 0.5, "0 to 1.5 eV": 0.17}, "shares_at_the_fermi_level_percent": {"Am 5f": 74, "S 3p": 19, "Am 6d": 3, "Cu 3d": 1, "the rest": 2}, "states_at_the_fermi_level_per_eV_per_atom_of_its_element": {"Cu 3d": 0.059, "Am 6d": 0.052, "Am 5f": 1.25, "Ge 4s": 0.002, "Ge 4p": 0.008, "S 3p": 0.14}}, "structure": {"cell": {"a": 10.091, "c": 5.845}, "sites": [["Cu", "2a", 0, 0, 0], ["Am", "6c", 0.1245, 0.3557, 0.4732], ["Ge", "2b", "1/3", "2/3", 0.891], ["S", "2b", "1/3", "2/3", 0.2637], ["S", "6c", 0.0881, 0.2499, 0.9903], ["S", "6c", 0.1038, 0.5848, 0.7364]], "relaxed_in": "r²SCAN", "starting_structure": "a guess, made by putting other elements into another crystal's structure, with its cell estimated from like compounds, by learned potentials and a fit to DFT's volumes"}, "ground_state": {"method": "r²SCAN", "program": "our DFT code", "energy_above_hull_meV_per_atom": 0, "magnetic_order": "ferromagnetic"}, "notes_on_the_results": {"notes": ["Part of Am 6d lies far down, among the s bands, which pull its lower mark down to −12.8 eV, and can pull its centre too, which comes out at −4.97 eV, so neither is given as a value.", "Part of Ge 4p lies far down, among the s bands, which pull its lower mark down to −12.9 eV, and can pull its centre too, which comes out at −6.73 eV, so neither is given as a value.", "Within 1.5 eV of the Fermi level the density of states, per eV and atom and averaged over about 0.1 eV, is highest (1.97) at −0.75 eV. It stays above half of that from −2.33 to −0.28 eV, which reaches beyond those 1.5 eV. Within 1.5 eV of the Fermi level it is lowest (0.000) at +1.30 eV.", "The remaining notes are on the crystal's structure and ground state.", "Spin–orbit coupling takes the ground state's density of states at the Fermi level from 0.42 to 0.59 per eV per atom. So large a change may come from a sharp peak, and is then unreliable."]}, "run_times": {"this_property": ["Our DFT code, r²SCAN single point with density of states (24 atoms, 96 k-points, 704-point k-mesh for the density of states, spin-polarised): 2.9 min on 16 vCPUs (AMD EPYC)."]}}